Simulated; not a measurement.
{"series": "Ir(CO)3*, on the clean faces of conductors", "what_changes": "the face", "about": "These values are gathered from the members' own records, and the series may have further members that aren't given here. A pair of members is compared in the methods that have both. The methods disagree on it if two put it in opposite orders, each by more than any stated margin, and it's otherwise too close to tell if one is within that margin. Signs are counted likewise. A percentage is null where the mean size is within the margin. Agreement between methods doesn't show that they're right.", "quantities": [{"quantity": "the energy of Ir(solid) + 3 CH4(g) + 3 H2O(g) → Ir(CO)3* + 9 H2(g), in eV", "methods_and_checks": ["Plane-wave PAW DFT. rev-vdW-DF2 made the structures and vibrations, from starts that learned potentials proposed, and r²SCAN+rVV10, optB88-vdW and RPBE are single points on those structures. optB88-vdW is close kin to rev-vdW-DF2, so their agreement shows little, and RPBE has no dispersion, so it binds large fragments too weakly. A star marks what is adsorbed. Each fragment is alone in its cell on a clean face, where a film that grows is crowded and rough. Energies are electronic, with no zero-point energy unless they say so. Against 9 binding energies of H, O and small molecules on Ru, Rh and Ir, derived from measurements, the mean absolute error was 0.33 eV (29% of the mean size) in rev-vdW-DF2, 0.49 (43%) in r²SCAN+rVV10, 0.33 (29%) in optB88-vdW and 0.29 (25%) in RPBE. In rev-vdW-DF2, all of them were too strong. RPBE's error is mostly that of NH₃ and two alkanes, which it binds too weakly or not at all. In rev-vdW-DF2, 7 differences between them of over 0.2 eV (0.61 on average) were 25% off, and 100% had the right sign. So rev-vdW-DF2 missed our pass mark (0.2 eV and 25%, with differences under 50% off and 85% right in sign). Trends between faces are barely tested. No measured case had a halogen, a precursor or a large ligand, or was on Mo or a compound. In all 26 whole reactions that were checked against tabulated enthalpies (of metal halides, carbonyls and RuO₄), all four methods put the way from the gaseous precursor to the film too far uphill, by a mean 1.6 to 1.9 eV a molecule (47% to 57% of the mean size). Their spread doesn't show this error, and how it's shared among the steps is unknown."], "members": [{"member": "Ir(100)", "rev-vdW-DF2": 2.87, "r²SCAN+rVV10": 3.26, "optB88-vdW": 2.62, "RPBE": 3.85}, {"member": "Ir(111)", "rev-vdW-DF2": 3.76, "r²SCAN+rVV10": 4.23, "optB88-vdW": 3.45, "RPBE": 4.57}, {"member": "Ir(211)", "rev-vdW-DF2": 2.45, "r²SCAN+rVV10": 2.8, "optB88-vdW": 2.27, "RPBE": 3.55}, {"member": "IrAl(110)", "rev-vdW-DF2": 3.71, "r²SCAN+rVV10": 4.26, "optB88-vdW": 3.46, "RPBE": 4.57}, {"member": "IrSi(011)", "rev-vdW-DF2": 3.83, "r²SCAN+rVV10": 4.24, "optB88-vdW": 3.74, "RPBE": 4.88}], "agreement": {"margin": 0.05, "all methods but RPBE": {"on_each_member's_sign": {"agree": 5, "disagree": 0}, "on_each_pair's_order": {"agree": 7, "disagree": 0, "too_close_to_tell": 3}}, "all methods": {"on_each_member's_sign": {"agree": 5, "disagree": 0}, "on_each_pair's_order": {"agree": 7, "disagree": 0, "too_close_to_tell": 3}}, "r²SCAN+rVV10 against rev-vdW-DF2": {"on_each_member's_sign": {"agree": 5, "disagree": 0}, "on_each_pair's_order": {"agree": 7, "disagree": 0, "too_close_to_tell": 3}, "mean_difference": 0.434, "mean_absolute_difference_as_percent_of_the_mean_size": 13.1, "mean_absolute_difference_in_changes_between_members_as_percent_of_their_mean_size": 13.2}, "optB88-vdW against rev-vdW-DF2": {"on_each_member's_sign": {"agree": 5, "disagree": 0}, "on_each_pair's_order": {"agree": 9, "disagree": 0, "too_close_to_tell": 1}, "mean_difference": -0.216, "mean_absolute_difference_as_percent_of_the_mean_size": 6.5, "mean_absolute_difference_in_changes_between_members_as_percent_of_their_mean_size": 14.0}, "RPBE against rev-vdW-DF2": {"on_each_member's_sign": {"agree": 5, "disagree": 0}, "on_each_pair's_order": {"agree": 9, "disagree": 0, "too_close_to_tell": 1}, "mean_difference": 0.96, "mean_absolute_difference_as_percent_of_the_mean_size": 28.9, "mean_absolute_difference_in_changes_between_members_as_percent_of_their_mean_size": 21.1}}}]}